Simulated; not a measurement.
{"guest": "I", "face": "NiSi(010)", "about": "I in place of Ni, from the face inwards. That bears on whether it gathers at the face of a growing film of NiSi, or is buried in it. The face was cut from the crystal with a = 5.16, b = 3.36, c = 5.60 Å, with Ni and Si outermost.", "method": "Plane-wave PAW DFT in VASP 6.6.1, with its usual datasets at 450 eV. rev-vdW-DF2 made the structures, from the proposals of the learned potential PET-MAD. RPBE, BEEF-vdW and r²SCAN+rVV10 are single points on those, with all lengths scaled to each one's own lattice. The face is an ideal one, in a small cell with no other defect, and energies are electronic unless they say otherwise. The slab is Ni28Si28, 10.0 Å thick with its lowest 16 atoms held, in a cell of 0.58 nm² by 23.6 Å. Its k-mesh is 3×3 for structures and 5×5 for energies, which are extrapolated from a Gaussian smearing of 0.2 eV, and have a dipole correction. The slab's runs have no spin, and each state was tested for a magnet from one start in rev-vdW-DF2. Against rev-vdW-DF2's, lengths are +1.0% in RPBE, +0.5% in BEEF-vdW, -0.8% in r²SCAN+rVV10. The guest is counted from HI less ½ H2, in the gas, and the atom that it replaces from ferromagnetic solid Ni, which needn't be in equilibrium with this compound.", "search": "One Ni atom was replaced in each of 4 of its planes. At each site, PET-MAD relaxed 32 starts up to 1.5 Å off the site, and DFT the lowest one or two that stayed within 2.4 Å of it and left the other atoms on theirs. Any structure in which whole planes of the film had slid was set aside, even if lower, since these values are for the unfaulted film. The guest may be lower between the atoms, on top of the face, or where a neighbour has filled the site, none of which is sought here, and nor is any barrier.", "known_errors": ["Our check against measurements, mostly quoted ones, had only lone atoms in pure metals, with no halogen and only two on a lattice site. It added the interstitials' zero-point energies. For the deepest H's energy against the enthalpy of solution in the bulk, in 14 cases (H), rev-vdW-DF2 was off by a mean 0.11 eV (24% of their mean size), and by 21% in the changes between them, which met our mark. The first figure is 42% in RPBE, 52% in BEEF-vdW and 23% in r²SCAN+rVV10. For the face's state against the deepest, beside the enthalpy of segregation, in 15 cases (C, S, Si and H), rev-vdW-DF2 was off by a mean 0.29 eV (23% of their mean size), and by 56% in the changes between them, which missed our mark. The first figure is 25% in RPBE, 25% in BEEF-vdW and 30% in r²SCAN+rVV10. Those on a lattice site were off by 0.70 eV (50%) and 0.75 eV (79%), against measurements that we had marked beforehand as weak.", "In random samples, the differences between a case's states and tops moved by a mean 0.01 eV (1% of their mean size) and at most 0.10 eV, in 174 cases, with two more k-points each way in rev-vdW-DF2. Lone atoms' formation energies then moved by a mean 0.01 eV (1% of their mean size) and at most 0.14 eV, in 171 cases. The Bader charges' grid wasn't tested.", "Our DFT code, a second code with its own datasets, differed on the energies between states and tops by a mean 0.02 eV (1% of their mean size) and at most 0.14 eV, in 122 cases, and in r²SCAN+rVV10 by a mean 0.02 eV (1% of their mean size) and at most 0.15 eV, in 122 cases. It didn't repeat the formation energies.", "On lattice sites, a larger slab moved those differences in rev-vdW-DF2 by a mean 0.11 eV (13% of their mean size) and at most 0.53 eV, in 18 cases, and the formation energies by a mean 0.09 eV (5% of their mean size) and at most 0.59 eV, in 20 cases.", "Between the atoms, a larger slab moved those differences in rev-vdW-DF2 by a mean 0.08 eV (4% of their mean size) and at most 0.37 eV, in 9 cases, and the formation energies by a mean 0.05 eV (4% of their mean size) and at most 0.20 eV, in 9 cases.", "With three times the starts, on the same potential, 1 of 119 states and 1 of 15 tops were new or over 0.05 eV lower."], "sites": [{"site_under_the_outermost_atoms_Å": 0.1, "outcome": "No minimum was found with the guest on that site. DFT's starts ended 2 with the guest over 2.4 Å from the site."}, {"site_under_the_outermost_atoms_Å": 1.6, "outcome": "No minimum was found with the guest on that site. DFT's starts ended 2 with one of the film's atoms moved by over 1.5 Å."}, {"site_under_the_outermost_atoms_Å": 3.3, "the_guest_lies": "in the site", "formation_energy_eV": {"rev-vdW-DF2": 5.74, "RPBE": 6.23, "BEEF-vdW": 5.95, "r²SCAN+rVV10": 6.42, "range": "0.68 eV, 11% of their mean size", "signs": "agree"}, "energy_over_that_at_5.0_Å_eV": {"rev-vdW-DF2": -0.32, "RPBE": -0.31, "BEEF-vdW": -0.31, "r²SCAN+rVV10": -0.35, "range": "0.04 eV, 12% of their mean size", "signs": "agree"}, "in_rev-vdW-DF2": {"move_off_the_site_Å": 0.63, "height_over_the_clean_face's_outermost_atoms_Å": -2.96, "nearest_neighbours_Å": {"Ni": [2.42], "Si": [2.62, 2.72, 2.81, 2.92, 2.94]}, "bader_charge_e": -0.27, "largest_move_of_a_film_atom_Å": 1.03, "it_and_its_neighbours_Å": "I 0.00 0.00 -2.96; Ni 1.05 2.16 -3.25; Si -0.61 1.30 -5.15; Si -0.77 1.40 -0.76; Si 2.61 -1.04 -3.12; Si -1.01 -2.09 -1.18; Si -2.89 0.52 -3.12"}}, {"site_under_the_outermost_atoms_Å": 5.0, "the_guest_lies": "in the site", "formation_energy_eV": {"rev-vdW-DF2": 6.06, "RPBE": 6.54, "BEEF-vdW": 6.26, "r²SCAN+rVV10": 6.77, "range": "0.71 eV, 11% of their mean size", "signs": "agree"}, "in_rev-vdW-DF2": {"move_off_the_site_Å": 0.57, "height_over_the_clean_face's_outermost_atoms_Å": -4.76, "nearest_neighbours_Å": {"Ni": [2.43, 2.87, 2.91], "Si": [2.64, 2.64, 2.78]}, "bader_charge_e": -0.27, "largest_move_of_a_film_atom_Å": 1.12, "it_and_its_neighbours_Å": "I 0.00 0.00 -4.76; Ni -0.97 -2.22 -4.81; Si 0.74 -1.39 -6.88; Si 0.76 -1.40 -2.65; Si -2.60 0.99 -4.78; Ni -1.28 1.77 -2.90; Ni -1.30 1.77 -6.68"}}], "doubts": ["Some of these results are doubtful; see the notes after them."], "notes_on_the_results": {"doubts": ["The state at 3.3 Å isn't the lowest that was found. A structure with one of the film's atoms moved by over 1.5 Å lies 1.22 eV lower, in rev-vdW-DF2 on the structures' mesh, and such structures weren't sought for themselves.", "The state at 5.0 Å isn't the lowest that was found. A structure with one of the film's atoms moved by over 1.5 Å lies 0.36 eV lower, in rev-vdW-DF2 on the structures' mesh, and such structures weren't sought for themselves."]}, "run_times": ["rev-vdW-DF2 single points on a crystal at several volumes in VASP, 2 runs (1 to 8 atoms): 356 to 1,259 s each on 16 vCPUs (AMD EPYC).", "RPBE single points on a crystal at several volumes in VASP, 2 runs (1 to 8 atoms): 41 to 200 s each on 16 vCPUs (AMD EPYC).", "BEEF-vdW single points on a crystal at several volumes in VASP, 2 runs (1 to 8 atoms): 380 to 592 s each on 16 vCPUs (AMD EPYC).", "r²SCAN+rVV10 single points on a crystal at several volumes in VASP, 2 runs (1 to 8 atoms): 106 to 719 s each on 16 vCPUs (AMD EPYC).", "a search with the learned potential PET-MAD, 5 runs (56 atoms): 50 to 132 s each on 16 vCPUs (AMD EPYC).", "rev-vdW-DF2 relaxation of a slab in VASP, with the learned potential PET-MAD choosing the steps, 10 runs (56 atoms): 354 to 1,840 s each on 16 vCPUs (AMD EPYC, Intel Xeon).", "rev-vdW-DF2 single point on a slab in VASP, with Bader's charges by critic2, 3 runs (56 atoms): 377 to 602 s each on 16 vCPUs (AMD EPYC, Intel Xeon).", "RPBE, BEEF-vdW and r²SCAN+rVV10 single points on a slab in VASP, 3 runs (56 atoms): 1,778 to 1,999 s each on 16 vCPUs (AMD EPYC, Intel Xeon).", "rev-vdW-DF2 test for spin in VASP, 3 runs (56 atoms): 1,173 to 4,129 s each on 16 vCPUs (AMD EPYC).", "rev-vdW-DF2 relaxation of a molecule, and its single points in four functionals, in VASP, 2 runs (2 atoms): 132 to 291 s each on 16 vCPUs (AMD EPYC, Intel Xeon)."]}